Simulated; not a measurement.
{"formula": "HoNi2Si2", "space_group": "I4/mmm", "property": "electric field gradients and quadrupole couplings", "method": {"name": "r²SCAN", "program": "our DFT code", "known_error": "In our tests on 74 crystals, 83 quadrupole couplings of various elements lay typically 10% from the measured ones, and within 25% four times in five, though small ones can be far off."}, "notes": ["In our tests on five metals of lanthanides with 4f in the core, each relaxed in both codes, our DFT code's and VASP's gradients at atoms other than the lanthanide and Pt differed by up to a quarter, and small ones and their asymmetries by more.", "The remaining notes are on the crystal's structure and ground state.", "Ho is calculated as trivalent, with its 4f electrons held in the core, so their moment and levels are left out. Its PAW file is pslibrary's, regenerated with an added f projector that was set by agreement with VASP."], "caution": "Some of these results are doubtful; see the notes after them.", "values": {"sites": null}, "structure": {"cell": {"a": 3.929, "c": 9.461}, "sites": [["Ho", "2a", 0, 0, 0], ["Ni", "4d", 0, 0.5, 0.25], ["Si", "4e", 0, 0, 0.3728]], "relaxed_in": "r²SCAN", "starting_structure": "a calculated one from the Materials Project"}, "ground_state": {"method": "r²SCAN", "program": "our DFT code", "energy_above_hull_meV_per_atom": 0, "magnetic_order_without_4f_moments": "none"}, "notes_on_the_results": {"notes": ["The gradients are for atoms at rest. Vzz is the tensor's principal value of largest size, in 10²¹ V/m², and η its asymmetry. C_Q is the size of eQVzz/h, for ⁶¹Ni, which has spin 3/2 and Q = +162 mb (Stone, IAEA, INDC(NDS)-0833, 2021). None is given as a value, since a gradient at Ni didn't settle.", "The gradient at Ni didn't settle, since its Vzz of about +0.15 changes by 0.06 on a coarser mesh of k-points.", "Vzz at other sites: Ho −1.50, Si +2.04. Vzz at Ho is unsure, since the 4f electrons are frozen as a round shell, which leaves out their own gradient.", "At another element's site that isn't called unsure, a coarser mesh of k-points may change the gradient by up to a quarter, or by 0.04 × 10²¹ V/m² where it is small."]}, "run_times": {"this_property": ["Our DFT code, r²SCAN single point with electric field gradients, 2 runs (5 atoms): 16 s (3,087 k-points) and 27 s (5,400 k-points) on 4 vCPUs (AMD EPYC)."]}}